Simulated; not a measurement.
{"formula": "CaSb4Te7", "space_group": "P-3m1", "property": "lattice thermal conductivity", "of": {"temperature_K": 300}, "method": {"name": "the phonons' Boltzmann equation with three-phonon, four-phonon and isotope scattering, and wave-like tunnelling between branches, on forces from r²SCAN+rVV10", "program": "The DFT code, phono3py 4.13 and FourPhonon 1.3, with our own scripts for the force constants", "known_error": "In our test of r²SCAN+rVV10 near 300 K on 14 crystals of layers or chains, and none of molecules, it was typically a factor of 1.4 from the measured value, and mostly too high."}, "notes": ["The crystal is taken as perfectly ordered, and any mixing of its elements on one kind of site, as in a solid solution, would usually lower the conductivity, and greatly if their masses differ widely.", "The conductivity is a mean over directions, for the perfect lattice as it is at 0 K, whether or not that survives to this temperature.", "The force constants were fitted to the forces in 90 randomly displaced supercells, with Born charges found by perturbation theory with r²SCAN.", "Across weak bonds the value is the least sure: in three layered crystals, other random supercells moved it by 11 to 24%, and the ratio of the best direction to the worst by up to 37%.", "The strongest bonds set the cubic forces' share, which says little of a loosely held atom.", "The carriers' medians are weighted by the heat that each mode carries, and that of the free path needn't be the product of the other two. These medians follow whichever modes still carry the heat, so more scattering can raise them.", "The carriers' speed along a direction is only its part that way, and the figures that name no direction are of the mean.", "Branches are counted from the lowest at each wavevector.", "The phonons' mesh has 675 wavevectors, and a listed mode's share of the heat is that of all its equivalent wavevectors together. The modes nearest Γ also stand for the longer waves that the mesh misses, so their shares, and those of the lowest frequencies, depend on the mesh.", "Tunnelling between branches is in the conductivity, and is left out of the shares of the heat and of the medians.", "An element's sites are numbered in the order in which the structure lists them.", "Wavevectors q are in the reciprocal axes of the conventional cell.", "The values leave out spin–orbit coupling.", "The remaining notes are on the crystal's structure and ground state.", "Without spin–orbit coupling, a narrow gap in r²SCAN+rVV10 of a compound of Sb, Te, Hg or Tl can be too wide as well as too narrow.", "With spin–orbit coupling a gap in r²SCAN+rVV10 is usually too narrow, so it needn't be nearer the real one than the gap without."], "structure": {"cell": {"a": 4.317, "c": 24.433}, "sites": [["Ca", "1a", 0, 0, 0], ["Sb", "2d", "1/3", "2/3", 0.1604], ["Sb", "2d", "1/3", "2/3", 0.4197], ["Te", "1b", 0, 0, 0.5], ["Te", "2c", 0, 0, 0.2282], ["Te", "2d", "1/3", "2/3", 0.6491], ["Te", "2d", "1/3", "2/3", 0.9218]], "relaxed_in": "r²SCAN+rVV10", "starting_structure": "a calculated one, made by putting other elements into a structure from the Materials Project or the Crystallography Open Database and relaxing it with the learned potential PET-OMat"}, "values": {"conductivity_W_per_m_K": 1.4, "conductivity_by_axis_W_per_m_K": {"a": 1.9, "b": 1.9, "c": 0.49}, "isotopically_pure_conductivity_W_per_m_K": 1.4, "conductivity_in_100_nm_grains_W_per_m_K": 1.2, "conductivity_by_axis_within_one_100_nm_grain_W_per_m_K": {"a": 1.6, "b": 1.6, "c": 0.3}, "frequency_below_which_heat_is_carried_in_100_nm_grains_cm-1": {"50%": 46, "90%": 115}, "percent_of_heat_by_the_lowest_three_branches_in_100_nm_grains": 31, "lattice_thermal_diffusivity_mm2_per_s": 1.2, "isochoric_heat_capacity_MJ_per_m3_K": 1.23, "heat_carriers": {"median_free_path_nm": 11, "median_speed_km_per_s": 1.3, "median_lifetime_ps": 9.4, "percent_of_heat_capacity_that_carries_half_the_heat": 3.4}, "heat_carriers_along_the_best_direction": {"median_speed_km_per_s": 1.1, "median_lifetime_ps": 8.3, "percent_of_heat_capacity_that_carries_half_the_heat": 2.7}, "heat_carriers_along_the_worst_direction": {"median_speed_km_per_s": 1.1, "median_lifetime_ps": 46, "percent_of_heat_capacity_that_carries_half_the_heat": 0.08}, "frequency_below_which_heat_is_carried_cm-1": {"50%": 38, "90%": 108}, "percent_of_heat_by_frequency_cm-1": {"0 to 20": 22, "20 to 40": 31, "40 to 60": 21, "60 to 80": 11, "80 to 100": 5, "100 to 120": 5, "120 to 140": 4, "over 140": 3}, "percent_of_heat_by_branch": {"1": 13, "2": 14, "3": 11, "4": 10, "5": 10, "6": 7, "7 to 36": 35}, "modes_that_carry_the_most_heat": [{"branch": 2, "at": "q = (1/15, 0, 0)", "equivalent_wavevectors": 6, "frequency_cm-1": 12, "speed_km_per_s": 2.1, "lifetime_ps": 52, "percent_of_heat": 3.5}, {"branch": 5, "at": "q = (0, 1/15, 1/3)", "equivalent_wavevectors": 6, "frequency_cm-1": 21, "speed_km_per_s": 2.5, "lifetime_ps": 36, "percent_of_heat": 2.8}, {"branch": 3, "at": "q = (0, 0, 1/3)", "equivalent_wavevectors": 2, "frequency_cm-1": 11, "speed_km_per_s": 2.3, "lifetime_ps": 120, "percent_of_heat": 2.6}, {"branch": 2, "at": "q = (1/15, 0, 1/3)", "equivalent_wavevectors": 6, "frequency_cm-1": 11, "speed_km_per_s": 1.3, "lifetime_ps": 100, "percent_of_heat": 2.0}, {"branch": 1, "at": "q = (1/15, 0, 0)", "equivalent_wavevectors": 6, "frequency_cm-1": 11, "speed_km_per_s": 1.9, "lifetime_ps": 37, "percent_of_heat": 1.9}, {"branch": 4, "at": "q = (1/15, 0, 0)", "equivalent_wavevectors": 6, "frequency_cm-1": 20, "speed_km_per_s": 2.2, "lifetime_ps": 24, "percent_of_heat": 1.8}, {"branch": 1, "at": "q = (0, 1/15, 1/3)", "equivalent_wavevectors": 6, "frequency_cm-1": 13, "speed_km_per_s": 2.0, "lifetime_ps": 34, "percent_of_heat": 1.6}, {"branch": 1, "at": "q = (1/15, 0, 1/3)", "equivalent_wavevectors": 6, "frequency_cm-1": 11, "speed_km_per_s": 1.4, "lifetime_ps": 59, "percent_of_heat": 1.3}], "heat_capacity_weighted_anharmonic_linewidth_percent_of_frequency": 2.5, "cubic_forces_at_classical_thermal_displacements_percent_of_harmonic": 21, "four_phonon_percent_of_heat_carrying_phonons_scattering": 9, "tunnelling_percent_of_conductivity": 12}, "ground_state": {"method": "r²SCAN+rVV10", "program": "dft", "energy_above_hull_meV_per_atom": 21, "magnetic_order": "none"}, "notes_on_the_results": {"notes": ["The conductivity would be 11% higher without four-phonon scattering, and 2% lower in the relaxation-time approximation.", "Our own correction for the longest sound waves, which phono3py's mesh samples poorly, gives 7% of the conductivity.", "The grains' walls are taken to scatter every phonon. The conductivity in grains includes 0.17 W/(m K) of tunnelling, which was calculated again with the walls' scattering added to the modes' widths. The values by axis within one grain include tunnelling.", "Tunnelling isn't calculated again for the mean values without four-phonon scattering and with one isotope of each element, but is held at 0.17 W/(m K).", "By the fitted force constants, the lowest optical mode at Γ is 16 cm⁻¹, moving the atoms mostly perpendicular to c, with 52% of its kinetic energy on Te (18% on Te3 and 13% on Te4) and 45% on Sb (30% on Sb2 and 16% on Sb1); and the lowest mode of the waves that double the cell, at A, is 11 cm⁻¹, moving the atoms mostly perpendicular to c, with 62% of its kinetic energy on Te (31% on Te4 and 30% on Te2) and 34% on Sb (33% on Sb1). Under 40 cm⁻¹ the fit can be off by tens of cm⁻¹, and can hide a weak instability. A mode can be low because its atoms are heavy, so these shares needn't show which atom is held most loosely.", "A separate calculation of its harmonic spectrum, by frozen waves, found no imaginary mode at its own wavevectors."]}, "run_times": {"this_property": ["Drawing of randomly displaced supercells: 1 s on 4 vCPUs (Intel Xeon).", "r²SCAN+rVV10 single point, 94 runs: from 16 s (36 atoms, 18 k-points) to 90 s (60 atoms, 32 k-points) on 16 vCPUs, summing to 57 min.", "r²SCAN DFPT permittivity and Born charges with their ground state (12 atoms, 144 k-points, further k-points of its own for the field's response): 5.8 min on 4 vCPUs (Intel Xeon 6975P-C).", "phono3py and FourPhonon, phonon Boltzmann transport with three-phonon scattering and randomly sampled four-phonon processes, after a fit of force constants to given forces (12 atoms, 675 three-phonon q-points): 4.7 min on 16 vCPUs (AMD EPYC).", "Together these used 17 vCPU-hours."]}}